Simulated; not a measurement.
{"material": "amorphous Zr₅₁Ba₂₈Ti₂₁ oxide", "nominal_atomic_percent": {"Ba": 10.29, "O": 63.24, "Ti": 7.72, "Zr": 18.75}, "how_its_cells_were_made": "The learned potential PET-MAD-S 1.6 cooled 6 melts of about 101 atoms (starting temperature 4000 to 4500 K) at 87 to 99 K/ps, with its pressure corrected to DFT's, to 45% of their starting temperature, and then to 300 K in a few ps. VASP, in r²SCAN+rVV10 without spin, then relaxed each glass's atoms and volume at 0 K. Springs kept the hot anions from pairing. So fast a quench leaves more disorder than a real glass has, and the composition may really crystallise or unmix.", "cell": "Number 6 of 6. One cell's values scatter about the glass's.", "atoms_in_the_cell": {"Ba": 10, "O": 64, "Ti": 8, "Zr": 19}, "structure": {"method": "A learned potential's quench, last relaxed in r²SCAN+rVV10 by our DFT code.", "cubic_cell_side_angstrom": 11.43, "positions_angstrom": {"Ba": [[0.24, 0.53, 10.17], [8.29, 0.01, 3.67], [4.38, 5.83, 10.69], [7.32, 11.23, 10.74], [3.26, 9.76, 10.83], [1.11, 11.31, 3.37], [1.19, 3.89, 9.47], [9.7, 6.2, 7.35], [1.23, 6.71, 1.81], [6.82, 3.49, 1.69]], "O": [[0.75, 8.57, 3.63], [5.71, 3.79, 4.13], [8.32, 4.03, 3.84], [5.49, 3.94, 9.02], [11.37, 1.85, 5.41], [7.99, 8.19, 8.37], [9.5, 10.33, 9.59], [3.62, 3.43, 11.21], [4.35, 10.14, 7.54], [3.02, 4.75, 2.26], [9.65, 6.68, 1.41], [9.49, 9.12, 2.93], [9.68, 4.19, 9.9], [8.7, 11.41, 6.27], [10.42, 6.6, 4.56], [2.64, 0.72, 1.23], [11.09, 2.3, 8.39], [3.42, 0.92, 6.21], [8.56, 8.78, 0.12], [5.28, 1.03, 8.36], [8.35, 2.38, 5.85], [0.29, 9.25, 11.0], [10.84, 8.54, 8.26], [1.27, 2.4, 3.01], [9.65, 4.09, 1.34], [5.27, 6.63, 3.57], [3.01, 3.39, 4.91], [6.85, 8.91, 3.09], [10.29, 1.26, 2.17], [7.99, 6.69, 3.24], [4.79, 9.94, 1.44], [2.03, 10.68, 8.54], [6.97, 5.74, 5.71], [9.53, 6.94, 10.09], [0.71, 2.78, 0.49], [8.28, 1.79, 8.46], [4.82, 0.57, 11.13], [11.26, 4.31, 3.4], [1.64, 7.79, 6.59], [0.26, 5.6, 11.2], [3.71, 8.83, 3.92], [2.21, 10.01, 5.61], [0.82, 4.65, 6.52], [6.56, 7.38, 0.92], [4.24, 5.46, 6.12], [5.79, 6.82, 8.5], [7.33, 5.42, 10.6], [2.89, 1.73, 9.11], [2.82, 5.74, 8.61], [6.77, 2.46, 10.75], [3.5, 7.58, 0.93], [7.17, 10.56, 7.97], [7.71, 4.43, 7.57], [5.85, 2.83, 6.34], [10.89, 11.17, 7.63], [8.62, 8.37, 5.65], [5.69, 8.74, 5.88], [3.93, 0.17, 3.79], [10.84, 9.61, 5.69], [5.84, 8.91, 10.04], [5.93, 0.33, 5.33], [6.66, 0.9, 1.97], [2.41, 6.38, 4.49], [4.35, 2.38, 2.59]], "Ti": [[11.04, 2.82, 1.95], [8.22, 8.05, 1.88], [3.49, 0.45, 7.93], [2.14, 8.25, 4.71], [9.97, 5.44, 11.25], [10.25, 8.78, 10.19], [7.28, 3.82, 5.37], [10.21, 8.41, 4.46]], "Zr": [[9.14, 9.8, 7.45], [5.73, 5.15, 7.46], [4.76, 2.22, 10.0], [4.72, 0.45, 1.79], [7.8, 3.6, 9.44], [6.88, 7.55, 4.74], [4.33, 10.32, 5.37], [2.36, 5.91, 6.75], [0.86, 9.7, 7.23], [5.0, 8.12, 2.12], [9.55, 5.39, 3.07], [5.97, 8.93, 8.03], [2.63, 2.77, 1.47], [4.03, 5.1, 3.96], [4.57, 2.01, 4.74], [6.96, 1.06, 7.03], [7.43, 7.4, 10.33], [0.95, 3.41, 4.85], [10.09, 1.53, 6.98]]}}, "density": {"method": "The volume that VASP's r²SCAN+rVV10 gave after the learned potential's quench.", "known_error": "It was 4% from the measured density (root mean square) in 45 oxide glasses and dense films.", "g_per_cm3": 5.02}, "thermal_conductivity": {"method": "Calculated by the harmonic theory of Allen and Feldman, in r²SCAN+rVV10 without spin, by our plane-wave PAW DFT code. That relaxed the cell's atoms again at its volume, to 0.003 eV/Å, and found its force constants by perturbation theory, at 500 eV and Γ. They were interpolated to 4×4×4 wavevectors, with the long-ranged forces of the Born charges. A mode's diffusivity sums its couplings to the others by the heat flux, and we gave that sum's delta function a Gaussian's standard deviation of 1 meV, which is four spacings of the lower half of the modes. The modes have Bose–Einstein statistics, and the structure is frozen at every temperature. Anharmonicity, the long free paths of sound waves, any electrons' heat and a film's interfaces are left out.", "known_error": "It usually reads low, and it failed its check on films. For about 55 bulk oxide glasses at room temperature, it gave a median 0.8 of the measured value, and 0.65 to 1.1 for eight in ten. About a quarter of those were measured as diffusivities, which we multiplied by our own heat capacities. For 19 oxide and nitride films the median was 0.8 too, but that range was 0.5 to 1.6, and it predicted the changes between one laboratory's films no better than assuming none. In–Zn and In–Ga–Zn oxides read 0.45 to 0.75, and no oxide of Hf or Zr could be checked. Other temperatures are nearly unchecked, and the cold values can be much lower still, as Si₃N₄'s was at 100 K.", "at_300_k_w_per_m_k": 0.702, "along_x_y_and_z_at_300_k_w_per_m_k": [0.669, 0.734, 0.704], "by_temperature_w_per_m_k": {"100 K": 0.349, "150 K": 0.485, "200 K": 0.584, "250 K": 0.654, "300 K": 0.702, "400 K": 0.763, "500 K": 0.796, "600 K": 0.816}}, "dielectric_response": {"method": "Perturbation theory in r²SCAN+rVV10 by our DFT code, on a shifted 2×2×2 mesh, with the ions' part from the harmonic modes at Γ. One soft mode can dominate that part in a cell.", "known_error": "These weren't themselves checked against measurements. In 356 oxide cells both constants were a median 2% above those of a method in VASP, whose static constant erred by about 25% against measured oxides. That one was 1.6 to 1.8 times too high for five of nine films with much La or Zr, and only 0.4 to 0.6 of the four highest measured constants, those of Nb₂O₅, SrTa₂O₆, LaLuO₃ and a bismuth borate.", "electronic_dielectric_constant": 4.16, "static_dielectric_constant": 19.6, "mean_born_charges_e": {"Ba": 2.82, "O": -2.47, "Ti": 4.34, "Zr": 4.99}}, "run_times": ["r²SCAN+rVV10 relaxation, perturbation theory with a field and Allen–Feldman sums in our DFT code (101 atoms): 697 s on 16 vCPUs (AMD EPYC)."]}